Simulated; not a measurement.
{"series": "Ions by the loss of F from SnF₄₋ₙClₙ, in the gas", "what_changes": "the number of F ligands that Cl replaces, n", "about": "These values are gathered from the members' own records, and the series may have further members that aren't given here. A pair of members is compared in the methods that have both. The methods disagree on it if two put it in opposite orders, each by more than any stated margin, and it's otherwise too close to tell if one is within that margin. Signs are counted likewise. A percentage is null where the mean size is within the margin. Agreement between methods doesn't show that they're right.", "quantities": [{"quantity": "the threshold at 0 K of dissociative attachment, with the electron on what is lost, in eV", "methods_and_checks": ["A threshold is the least energy that an electron has to bring for the parts at rest, with no barrier or resonance calculated, and a negative one means that the step gives out energy. Single points in PySCF, in a triple-zeta basis with diffuse functions (quadruple zeta for CCSD(T)), on ωB97X-D3(BJ) structures, with a shared spin–orbit shift and, unless the value is vertical, zero-point energy. A member may never have been made. Each ion has the lowest form that any start reached. Other isomers weren't searched for, and may lie lower. Thresholds of attachment aren't checked against measurements."], "members": [{"member": "e⁻ + SnF4 → SnF3 + F⁻", "ωB97M-V": 1.17, "PBE0-D3(BJ)": 1.15, "r²SCAN-D4": 1.17, "B2GP-PLYP-D3(BJ)": 1.14, "CCSD(T)": 1.33}, {"member": "e⁻ + SnF3Cl → SnF2Cl + F⁻", "ωB97M-V": 1.22, "PBE0-D3(BJ)": 1.18, "r²SCAN-D4": 1.21, "B2GP-PLYP-D3(BJ)": 1.17, "CCSD(T)": 1.36}, {"member": "e⁻ + SnF2Cl2 → SnFCl2 + F⁻", "ωB97M-V": 1.25, "PBE0-D3(BJ)": 1.2, "r²SCAN-D4": 1.23, "B2GP-PLYP-D3(BJ)": 1.19, "CCSD(T)": 1.37}, {"member": "e⁻ + SnFCl3 → SnCl3 + F⁻", "ωB97M-V": 1.26, "PBE0-D3(BJ)": 1.2, "r²SCAN-D4": 1.24, "B2GP-PLYP-D3(BJ)": 1.18, "CCSD(T)": 1.36}], "agreement": {"margin": 0.05, "all methods": {"on_each_member's_sign": {"agree": 4, "disagree": 0}, "on_each_pair's_order": {"agree": 0, "disagree": 0, "too_close_to_tell": 6}}, "PBE0-D3(BJ) against ωB97M-V": {"on_each_member's_sign": {"agree": 4, "disagree": 0}, "on_each_pair's_order": {"agree": 0, "disagree": 0, "too_close_to_tell": 6}, "mean_difference": -0.0425, "mean_absolute_difference_as_percent_of_the_mean_size": 3.5, "mean_absolute_difference_in_changes_between_members_as_percent_of_their_mean_size": 43.3}, "r²SCAN-D4 against ωB97M-V": {"on_each_member's_sign": {"agree": 4, "disagree": 0}, "on_each_pair's_order": {"agree": 2, "disagree": 0, "too_close_to_tell": 4}, "mean_difference": -0.0125, "mean_absolute_difference_as_percent_of_the_mean_size": 1.0, "mean_absolute_difference_in_changes_between_members_as_percent_of_their_mean_size": 23.3}, "B2GP-PLYP-D3(BJ) against ωB97M-V": {"on_each_member's_sign": {"agree": 4, "disagree": 0}, "on_each_pair's_order": {"agree": 0, "disagree": 0, "too_close_to_tell": 6}, "mean_difference": -0.055, "mean_absolute_difference_as_percent_of_the_mean_size": 4.5, "mean_absolute_difference_in_changes_between_members_as_percent_of_their_mean_size": 53.3}, "CCSD(T) against ωB97M-V": {"on_each_member's_sign": {"agree": 4, "disagree": 0}, "on_each_pair's_order": {"agree": 0, "disagree": 0, "too_close_to_tell": 6}, "mean_difference": 0.13, "mean_absolute_difference_as_percent_of_the_mean_size": 10.6, "mean_absolute_difference_in_changes_between_members_as_percent_of_their_mean_size": 66.7}}}, {"quantity": "the threshold at 0 K of dissociative ionisation, in eV", "methods_and_checks": ["A threshold is the least energy that an electron has to bring for the parts at rest, with no barrier or resonance calculated, and a negative one means that the step gives out energy. Single points in PySCF, in a triple-zeta basis with diffuse functions (quadruple zeta for CCSD(T)), on ωB97X-D3(BJ) structures, with a shared spin–orbit shift and, unless the value is vertical, zero-point energy. A member may never have been made. Each ion has the lowest form that any start reached. Other isomers weren't searched for, and may lie lower. The check that follows covers only the members that are marked as within it. On 16 measured thresholds of dissociative ionisation (of halomethanes, three hydrides and three carbonyls), ωB97M-V is off by a mean of 0.25 eV (2.1%), which passes the limit of 3% that was set beforehand, as do its trends."], "members": [{"member": "e⁻ + SnF4 → SnF3⁺ + F + 2 e⁻", "ωB97M-V": 14.65, "PBE0-D3(BJ)": 14.53, "r²SCAN-D4": 14.67, "B2GP-PLYP-D3(BJ)": 14.66, "CCSD(T)": 14.77}, {"member": "e⁻ + SnF3Cl → SnF2Cl⁺ + F + 2 e⁻", "ωB97M-V": 14.08, "PBE0-D3(BJ)": 13.95, "r²SCAN-D4": 14.11, "B2GP-PLYP-D3(BJ)": 14.07, "CCSD(T)": 14.19}, {"member": "e⁻ + SnF2Cl2 → SnFCl2⁺ + F + 2 e⁻", "ωB97M-V": 13.63, "PBE0-D3(BJ)": 13.49, "r²SCAN-D4": 13.67, "B2GP-PLYP-D3(BJ)": 13.6, "CCSD(T)": 13.73}, {"member": "e⁻ + SnFCl3 → SnCl3⁺ + F + 2 e⁻", "ωB97M-V": 13.27, "PBE0-D3(BJ)": 13.11, "r²SCAN-D4": 13.3, "B2GP-PLYP-D3(BJ)": 13.22, "CCSD(T)": 13.35}], "agreement": {"margin": 0.05, "all methods": {"on_each_member's_sign": {"agree": 4, "disagree": 0}, "on_each_pair's_order": {"agree": 6, "disagree": 0}}, "PBE0-D3(BJ) against ωB97M-V": {"on_each_member's_sign": {"agree": 4, "disagree": 0}, "on_each_pair's_order": {"agree": 6, "disagree": 0}, "mean_difference": -0.138, "mean_absolute_difference_as_percent_of_the_mean_size": 1.0, "mean_absolute_difference_in_changes_between_members_as_percent_of_their_mean_size": 2.8}, "r²SCAN-D4 against ωB97M-V": {"on_each_member's_sign": {"agree": 4, "disagree": 0}, "on_each_pair's_order": {"agree": 6, "disagree": 0}, "mean_difference": 0.03, "mean_absolute_difference_as_percent_of_the_mean_size": 0.2, "mean_absolute_difference_in_changes_between_members_as_percent_of_their_mean_size": 1.3}, "B2GP-PLYP-D3(BJ) against ωB97M-V": {"on_each_member's_sign": {"agree": 4, "disagree": 0}, "on_each_pair's_order": {"agree": 6, "disagree": 0}, "mean_difference": -0.02, "mean_absolute_difference_as_percent_of_the_mean_size": 0.2, "mean_absolute_difference_in_changes_between_members_as_percent_of_their_mean_size": 4.4}, "CCSD(T) against ωB97M-V": {"on_each_member's_sign": {"agree": 4, "disagree": 0}, "on_each_pair's_order": {"agree": 6, "disagree": 0}, "mean_difference": 0.102, "mean_absolute_difference_as_percent_of_the_mean_size": 0.7, "mean_absolute_difference_in_changes_between_members_as_percent_of_their_mean_size": 2.8}}}, {"quantity": "the threshold at 0 K of dissociative attachment, with the electron on what remains, in eV", "methods_and_checks": ["A threshold is the least energy that an electron has to bring for the parts at rest, with no barrier or resonance calculated, and a negative one means that the step gives out energy. Single points in PySCF, in a triple-zeta basis with diffuse functions (quadruple zeta for CCSD(T)), on ωB97X-D3(BJ) structures, with a shared spin–orbit shift and, unless the value is vertical, zero-point energy. A member may never have been made. Each ion has the lowest form that any start reached. Other isomers weren't searched for, and may lie lower. Thresholds of attachment aren't checked against measurements."], "members": [{"member": "e⁻ + SnF4 → SnF3⁻ + F", "ωB97M-V": 0.37, "PBE0-D3(BJ)": 0.34, "r²SCAN-D4": 0.49, "B2GP-PLYP-D3(BJ)": 0.31, "CCSD(T)": 0.5}, {"member": "e⁻ + SnF3Cl → SnF2Cl⁻ + F", "ωB97M-V": 0.44, "PBE0-D3(BJ)": 0.39, "r²SCAN-D4": 0.52, "B2GP-PLYP-D3(BJ)": 0.36, "CCSD(T)": 0.54}, {"member": "e⁻ + SnF2Cl2 → SnFCl2⁻ + F", "ωB97M-V": 0.48, "PBE0-D3(BJ)": 0.42, "r²SCAN-D4": 0.55, "B2GP-PLYP-D3(BJ)": 0.4, "CCSD(T)": 0.57}, {"member": "e⁻ + SnFCl3 → SnCl3⁻ + F", "ωB97M-V": 0.51, "PBE0-D3(BJ)": 0.43, "r²SCAN-D4": 0.55, "B2GP-PLYP-D3(BJ)": 0.41, "CCSD(T)": 0.58}], "agreement": {"margin": 0.05, "all methods": {"on_each_member's_sign": {"agree": 4, "disagree": 0}, "on_each_pair's_order": {"agree": 2, "disagree": 0, "too_close_to_tell": 4}}, "PBE0-D3(BJ) against ωB97M-V": {"on_each_member's_sign": {"agree": 4, "disagree": 0}, "on_each_pair's_order": {"agree": 2, "disagree": 0, "too_close_to_tell": 4}, "mean_difference": -0.055, "mean_absolute_difference_as_percent_of_the_mean_size": 12.2, "mean_absolute_difference_in_changes_between_members_as_percent_of_their_mean_size": 34.8}, "r²SCAN-D4 against ωB97M-V": {"on_each_member's_sign": {"agree": 4, "disagree": 0}, "on_each_pair's_order": {"agree": 2, "disagree": 0, "too_close_to_tell": 4}, "mean_difference": 0.0775, "mean_absolute_difference_as_percent_of_the_mean_size": 17.2, "mean_absolute_difference_in_changes_between_members_as_percent_of_their_mean_size": 54.3}, "B2GP-PLYP-D3(BJ) against ωB97M-V": {"on_each_member's_sign": {"agree": 4, "disagree": 0}, "on_each_pair's_order": {"agree": 2, "disagree": 0, "too_close_to_tell": 4}, "mean_difference": -0.08, "mean_absolute_difference_as_percent_of_the_mean_size": 17.8, "mean_absolute_difference_in_changes_between_members_as_percent_of_their_mean_size": 26.1}, "CCSD(T) against ωB97M-V": {"on_each_member's_sign": {"agree": 4, "disagree": 0}, "on_each_pair's_order": {"agree": 2, "disagree": 0, "too_close_to_tell": 4}, "mean_difference": 0.0975, "mean_absolute_difference_as_percent_of_the_mean_size": 21.7, "mean_absolute_difference_in_changes_between_members_as_percent_of_their_mean_size": 41.3}}}]}